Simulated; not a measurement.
{"material": "amorphous SiO₂/largely crystalline HfO₂ with an oxide layer of 75% Nb and 25% Lu", "family": "dipole layers between amorphous silica and largely crystalline hafnia", "design": {"dopant": "Lu", "codopant": "Nb", "share": 75}, "added_cations_1e14_per_cm2": {"Lu": 1.81, "Nb": 5.44}, "method": "Learned potentials made this structure. NEP89 quenched the two films, and PET-MAD relaxed them, and then, with every mass set to 25 u, melted the middle of the stack at 5000 K, held it at 3200 K for 4.5 ps, cooled it to 1400 K in 9 ps and then to 100 K, and relaxed it. r²SCAN at 500 eV (PAW, Γ point, dipole correction) then relaxed it for up to 12 steps, towards 0.12 eV/Å. Atoms tagged 0 stayed where the potentials put them, and those tagged 2 moved as one body. The undoped stacks' and crystalline oxides' values were calculated beforehand in the DFT code, with the same PAW files. A threshold shift is the vacuum step of a blank, which is the same stack with a layer of HfO₂, less this stack's.", "check_against_measurements": "This method missed its check: for six elements, differences between mean shifts were 0.32 V off, where 0.25 was allowed and predicting no change gives 0.44. That supports a large change's direction, and not its size. The other quantities are unchecked. No measured shift was compared for Lu. No measured shift was compared for Nb.", "limits": "There is no silicon channel, gate metal or fixed charge, and the layer was put at the interface by hand. The potentials have no explicit long-range electrostatics. PET-MAD's energies favour large dipoles more than r²SCAN's do, so it probably exaggerates differences between layers. The slab's free faces can set its gap. The melt's height is fixed by an assumed volume for each oxide, which the added thickness mostly repeats.", "note": "This is one small glass. Its step scatters from glass to glass by 0.6 to 1.2 V, depending on the layer, so only the mean of many is a prediction. A state's shares are as the DFT code divides it among the atoms, and another division would give other shares.", "zero_of_the_shifts": "The blank only adds HfO₂ to HfO₂, which should shift nothing, yet its vacuum step lies 0.26 ± 0.05 V from that of the stack with no layer, for an unknown cause. So the zero of these shifts is unsure by about that much, and those from the blank were mostly more negative than the measured ones. This layer's mean shift is negative from the blank and positive from the stack with no layer, so the calculation doesn't show which way it moves a threshold.", "threshold_shift_of_all_cells_V": {"mean": -0.07, "standard_error": 0.066, "cells": 128, "mean_from_the_stack_with_no_layer": 0.194}, "r2SCAN": {"vacuum_step_hafnia_less_silica_eV": -0.903, "slab_gap_eV": 3.14, "highest_filled_state_shares": {"Si": 0.0, "O": 0.94, "Hf": 0.04, "Nb": 0.01, "Lu": 0.01}, "lowest_empty_state_shares": {"Si": 0.02, "O": 0.32, "Hf": 0.01, "Nb": 0.65, "Lu": 0.0}, "threshold_shift_V": -0.576, "largest_force_left_eV_per_angstrom": 0.076, "dopants": {"Lu": {"effective_coordination_number": 6.69, "oxygen_bond_angstrom": 2.269, "share_of_its_oxygens_on_Si": 0.14, "share_of_its_oxygens_on_Hf": 0.79}, "Nb": {"effective_coordination_number": 4.69, "oxygen_bond_angstrom": 1.911, "share_of_its_oxygens_on_Si": 0.39, "share_of_its_oxygens_on_Hf": 0.46}}, "Si_O_Si_bridges": 41, "oxygens_on_one_Si": 14, "O_O_bonds": 0}, "structure_from_the_learned_potentials": {"cell_angstrom": [10.5, 10.5, 30.0], "elements": "Si O Si O O O O O O Si O O Si O O O Si O O O Si O O O Si O O O O O Si O Si Si Si Si Si Si O O O O O Si Si O O O Si O O Si O Si Si O O Si O Si O O O O Si O O O O O Si O O Hf O O O O O O O O Hf Hf O Hf O O Hf O O O O O O O O O Hf Hf Hf Hf Hf Hf Hf O Hf O O O O O Hf Hf Hf Hf O O O Hf O O O Hf O O O Hf O O O O O Hf Hf O O O O Hf O Hf O O O Nb Lu O O Nb O O Nb O O O O O O O O Nb O O Nb Nb O Lu O O", "tags": "00101001100001000111111100000101000011100011011011010110011001000110111021122122111211212121211222121211122111121121221122221122221212211212122111111111111111111111111111", "positions_angstrom": [[4.132, 8.754, 6.145], [2.688, 8.373, 5.443], [0.303, 2.047, 11.415], [7.721, 10.191, 6.506], [8.223, 10.15, 11.341], [3.812, 10.216, 6.752], [1.936, 1.716, 6.263], [4.176, 3.035, 10.427], [5.666, 7.616, 11.088], [5.612, 3.394, 6.856], [0.353, 2.418, 8.353], [10.269, 0.332, 6.859], [8.254, 7.881, 8.68], [9.854, 5.812, 11.762], [8.756, 3.938, 8.115], [3.432, 5.638, 8.563], [9.342, 2.672, 8.946], [1.706, 2.45, 10.745], [4.021, 6.57, 12.742], [9.572, 2.723, 10.555], [4.171, 7.778, 11.659], [5.207, 0.85, 12.749], [7.404, 6.343, 12.468], [1.285, 6.289, 10.066], [0.407, 1.832, 6.814], [3.043, 1.366, 8.532], [9.001, 9.326, 8.663], [4.945, 4.82, 6.433], [0.233, 7.231, 5.764], [2.93, 9.661, 18.766], [9.237, 6.753, 6.203], [3.292, 7.789, 10.288], [8.638, 3.799, 6.488], [2.546, 6.866, 9.188], [3.883, 5.871, 7.008], [1.753, 7.31, 6.29], [0.54, 6.847, 11.389], [5.69, 6.803, 16.3], [0.177, 0.436, 11.485], [9.83, 2.774, 5.987], [2.514, 5.866, 6.113], [5.71, 3.415, 8.461], [8.661, 4.318, 13.507], [9.312, 2.906, 13.852], [7.04, 8.724, 6.287], [4.206, 2.426, 15.319], [9.596, 2.848, 15.415], [8.46, 1.379, 8.468], [5.748, 3.392, 10.105], [0.196, 2.62, 12.976], [4.424, 7.41, 7.033], [9.749, 9.642, 11.823], [5.634, 8.903, 5.482], [6.753, 6.421, 10.981], [8.832, 5.82, 13.013], [9.16, 6.843, 7.826], [8.917, 5.226, 5.775], [3.085, 1.88, 10.081], [7.142, 9.914, 13.773], [3.354, 1.25, 6.964], [6.888, 8.104, 7.808], [10.416, 8.337, 11.104], [7.098, 3.296, 6.191], [4.581, 2.198, 6.452], [8.854, 0.055, 7.618], [2.681, 0.986, 13.41], [4.19, 10.032, 15.994], [1.863, 7.658, 7.91], [9.616, 9.279, 13.379], [7.887, 7.088, 10.025], [3.748, 0.221, 12.432], [8.114, 7.74, 5.54], [9.079, 1.594, 24.503], [6.725, 1.519, 19.163], [7.964, 5.033, 20.811], [6.27, 1.591, 24.553], [9.08, 5.096, 24.5], [10.437, 8.559, 20.715], [1.34, 3.342, 22.741], [3.835, 8.592, 24.504], [5.212, 8.487, 20.464], [2.77, 3.627, 18.99], [10.454, 7.027, 16.606], [10.374, 10.34, 24.13], [8.912, 5.664, 16.846], [4.173, 3.331, 20.365], [3.83, 1.598, 24.499], [7.995, 1.684, 20.822], [7.707, 1.593, 23.03], [5.526, 10.363, 18.808], [3.871, 6.842, 22.544], [2.616, 8.587, 20.923], [9.086, 8.594, 24.504], [5.704, 3.289, 19.005], [5.446, 7.865, 17.562], [3.827, 5.096, 24.504], [6.269, 5.092, 24.554], [3.865, 3.349, 22.544], [6.801, 4.997, 18.815], [5.124, 6.843, 24.13], [6.734, 8.713, 19.143], [2.459, 5.094, 23.028], [9.414, 3.346, 20.427], [9.172, 6.824, 20.423], [3.946, 6.864, 20.484], [6.59, 3.343, 22.74], [10.377, 6.843, 24.125], [0.897, 5.179, 17.071], [5.234, 5.406, 20.097], [7.924, 8.583, 20.899], [4.18, 6.722, 15.575], [9.116, 3.342, 22.546], [1.479, 5.139, 19.118], [9.715, 3.942, 17.062], [7.707, 5.093, 23.03], [4.088, 10.346, 20.347], [9.119, 10.341, 22.546], [1.02, 5.093, 24.551], [7.69, 6.898, 18.983], [9.432, 10.432, 20.465], [1.02, 1.592, 24.557], [6.276, 8.594, 24.555], [6.593, 10.342, 22.738], [5.12, 3.343, 24.128], [0.251, 3.337, 18.723], [5.28, 1.524, 20.663], [6.595, 6.844, 22.743], [5.127, 10.341, 24.128], [1.343, 10.343, 22.742], [3.87, 10.34, 22.547], [0.008, 1.668, 20.633], [9.12, 6.844, 22.544], [0.004, 5.127, 20.54], [2.462, 8.594, 23.03], [2.456, 1.593, 23.03], [8.257, 3.442, 18.605], [2.744, 5.173, 20.936], [1.346, 6.845, 22.736], [2.689, 6.883, 18.86], [10.37, 3.342, 24.13], [9.078, 8.647, 16.157], [7.712, 8.593, 23.031], [1.027, 8.591, 24.553], [3.673, 1.52, 18.096], [0.419, 10.319, 19.015], [8.219, 8.503, 14.573], [1.633, 1.664, 18.946], [0.013, 6.991, 18.783], [1.192, 8.509, 17.328], [7.059, 0.789, 12.343], [8.196, 1.84, 13.346], [6.086, 5.413, 17.002], [4.746, 1.136, 16.703], [3.415, 0.517, 10.887], [2.781, 1.529, 20.785], [1.606, 2.037, 16.099], [2.389, 4.406, 14.264], [8.06, 10.312, 18.976], [6.715, 7.466, 15.227], [1.499, 6.779, 12.705], [6.192, 4.94, 10.546], [1.283, 8.64, 19.278], [1.642, 7.196, 15.304], [9.259, 6.79, 14.241], [2.486, 2.47, 14.651], [2.703, 6.248, 14.11], [6.637, 2.245, 10.895], [3.288, 8.369, 16.889], [3.83, 9.106, 12.54], [6.521, 1.486, 17.066]]}, "structure_after_r2SCAN": {"cell_angstrom": [10.5, 10.5, 30.0], "elements": "Si O Si O O O O O O Si O O Si O O O Si O O O Si O O O Si O O O O O Si O Si Si Si Si Si Si O O O O O Si Si O O O Si O O Si O Si Si O O Si O Si O O O O Si O O O O O Si O O Hf O O O O O O O O Hf Hf O Hf O O Hf O O O O O O O O O Hf Hf Hf Hf Hf Hf Hf O Hf O O O O O Hf Hf Hf Hf O O O Hf O O O Hf O O O Hf O O O O O Hf Hf O O O O Hf O Hf O O O Nb Lu O O Nb O O Nb O O O O O O O O Nb O O Nb Nb O Lu O O", "tags": "00101001100001000111111100000101000011100011011011010110011001000110111021122122111211212121211222121211122111121121221122221122221212211212122111111111111111111111111111", "positions_angstrom": [[4.132, 8.754, 6.145], [2.688, 8.373, 5.443], [0.295, 2.034, 11.364], [7.721, 10.191, 6.506], [8.138, 10.177, 11.198], [3.812, 10.216, 6.752], [1.936, 1.716, 6.263], [4.144, 3.053, 10.417], [5.705, 7.646, 11.091], [5.612, 3.394, 6.856], [0.353, 2.418, 8.353], [10.269, 0.332, 6.859], [8.254, 7.881, 8.68], [9.882, 5.848, 11.746], [8.756, 3.938, 8.115], [3.432, 5.638, 8.563], [9.342, 2.672, 8.946], [1.705, 2.453, 10.733], [3.971, 6.464, 12.532], [9.569, 2.763, 10.547], [4.178, 7.767, 11.594], [5.157, 0.893, 12.642], [7.434, 6.293, 12.446], [1.274, 6.286, 10.018], [0.407, 1.832, 6.814], [3.043, 1.366, 8.532], [9.001, 9.326, 8.663], [4.945, 4.82, 6.433], [0.233, 7.231, 5.764], [2.723, 9.875, 18.256], [9.237, 6.753, 6.203], [3.327, 7.828, 10.211], [8.638, 3.799, 6.488], [2.546, 6.866, 9.188], [3.883, 5.871, 7.008], [1.753, 7.31, 6.29], [0.505, 6.918, 11.29], [5.562, 6.901, 15.951], [0.124, 0.433, 11.338], [9.83, 2.774, 5.987], [2.514, 5.866, 6.113], [5.71, 3.415, 8.461], [8.848, 4.396, 13.618], [9.297, 2.868, 13.773], [7.04, 8.724, 6.287], [4.048, 2.494, 15.067], [9.469, 2.635, 15.326], [8.46, 1.379, 8.468], [5.696, 3.441, 10.08], [0.205, 2.557, 12.943], [4.424, 7.41, 7.033], [9.666, 9.66, 11.655], [5.634, 8.903, 5.482], [6.756, 6.424, 10.976], [8.886, 5.867, 13.01], [9.16, 6.843, 7.826], [8.917, 5.226, 5.775], [3.078, 1.874, 10.073], [7.085, 10.083, 13.68], [3.354, 1.25, 6.964], [6.888, 8.104, 7.808], [10.318, 8.357, 10.918], [7.098, 3.296, 6.191], [4.581, 2.198, 6.452], [8.854, 0.055, 7.618], [2.59, 0.927, 13.309], [4.081, 10.128, 15.615], [1.863, 7.658, 7.91], [9.534, 9.294, 13.204], [7.89, 7.075, 10.014], [3.715, 0.196, 12.387], [8.114, 7.74, 5.54], [8.883, 1.804, 24.036], [6.595, 1.732, 18.742], [7.794, 5.233, 20.354], [6.074, 1.801, 24.086], [8.884, 5.306, 24.034], [10.254, 8.764, 20.264], [1.144, 3.552, 22.275], [3.639, 8.802, 24.037], [5.015, 8.726, 19.985], [2.612, 3.85, 18.49], [10.271, 7.118, 16.222], [10.178, 10.55, 23.663], [8.694, 5.767, 16.629], [3.97, 3.458, 19.879], [3.634, 1.808, 24.032], [7.834, 1.876, 20.397], [7.511, 1.803, 22.564], [5.366, 10.551, 18.266], [3.675, 7.051, 22.078], [2.418, 8.801, 20.435], [8.89, 8.804, 24.037], [5.572, 3.497, 18.647], [5.294, 7.996, 17.158], [3.631, 5.306, 24.038], [6.073, 5.302, 24.088], [3.669, 3.559, 22.078], [6.684, 5.182, 18.423], [4.928, 7.052, 23.663], [6.569, 8.903, 18.7], [2.263, 5.304, 22.562], [9.269, 3.513, 20.024], [9.008, 7.024, 19.984], [3.778, 7.074, 20.016], [6.394, 3.553, 22.274], [10.181, 7.053, 23.659], [0.684, 5.296, 16.638], [5.084, 5.676, 19.61], [7.743, 8.8, 20.448], [4.067, 6.786, 15.234], [8.92, 3.551, 22.08], [1.31, 5.335, 18.708], [9.515, 4.044, 16.738], [7.511, 5.303, 22.563], [3.893, 10.564, 19.844], [8.923, 10.551, 22.079], [0.824, 5.303, 24.085], [7.528, 7.116, 18.566], [9.256, 10.627, 20.021], [0.824, 1.802, 24.09], [6.08, 8.804, 24.089], [6.397, 10.552, 22.271], [4.923, 3.553, 23.661], [0.102, 3.537, 18.352], [5.136, 1.661, 20.217], [6.399, 7.054, 22.277], [4.931, 10.551, 23.662], [1.147, 10.553, 22.275], [3.674, 10.549, 22.08], [-0.15, 1.838, 20.202], [8.924, 7.054, 22.077], [-0.174, 5.322, 20.127], [2.266, 8.804, 22.563], [2.26, 1.803, 22.564], [8.085, 3.528, 18.229], [2.556, 5.393, 20.457], [1.15, 7.054, 22.269], [2.532, 7.089, 18.371], [10.174, 3.551, 23.663], [8.82, 8.796, 16.0], [7.516, 8.803, 22.564], [0.83, 8.801, 24.086], [3.621, 1.727, 17.871], [0.219, 10.515, 18.548], [8.074, 8.63, 14.39], [1.475, 1.836, 18.404], [-0.116, 7.156, 18.39], [0.954, 8.696, 16.862], [6.995, 0.861, 12.178], [8.15, 1.966, 13.094], [5.942, 5.5, 16.604], [4.646, 1.17, 16.451], [3.393, 0.486, 10.833], [2.603, 1.747, 20.319], [1.524, 2.053, 15.973], [2.212, 4.412, 14.022], [7.883, 10.515, 18.538], [6.58, 7.521, 14.85], [1.507, 7.013, 12.542], [6.15, 4.968, 10.533], [1.082, 8.842, 18.81], [1.589, 7.246, 15.061], [9.287, 6.896, 14.199], [2.334, 2.481, 14.463], [2.63, 6.235, 13.907], [6.607, 2.283, 10.794], [3.076, 8.459, 16.468], [3.85, 9.081, 12.497], [6.395, 1.696, 16.63]]}, "run_times": ["melt and quench of 2 cells with the learned potential PET-MAD, 64 runs (170 atoms): 2,197 to 5,024 s each on 4 vCPUs (AMD EPYC, Intel Xeon).", "r²SCAN relaxation, 128 runs (170 atoms): 110 to 1,292 s each on 16 vCPUs (AMD EPYC, Intel Xeon).", "HSE06 single point, 4 runs (170 atoms): 473 to 808 s each on 16 vCPUs (AMD EPYC, Intel Xeon)."]}